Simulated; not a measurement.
{"formula": "CaAuIn2", "space_group": "Cmcm", "property": "dilute substitutional solute", "of": {"solute": "Si"}, "method": {"name": "r²SCAN supercell, relaxed in a fixed cell and corrected for its strain", "program": "dft", "known_error": "In pure non-magnetic metals, plain r²SCAN missed 22 measured heats of solution by 0.13 eV on average and up to 0.5, 32 changes of volume by 0.6 Å³ and up to 3.8, with transition metals' the worst, and 18 bindings with a vacancy by 0.07 eV and up to 0.2, and all three heats at saturation were 0.3 to 0.7 eV too high; no compound was checked."}, "notes": ["One atom of Si took the place of one of In or Au or Ca in a supercell of 48 atoms that repeats every 10.9 Å, and the atoms were relaxed in the fixed cell. Each of three unlike sites was calculated.", "The values leave out spin–orbit coupling."], "structure": {"cell": {"a": 4.581, "b": 10.864, "c": 7.6}, "sites": [["Ca", "4c", 0, 0.0749, 0.25], ["Au", "4c", 0, 0.7888, 0.25], ["In", "8f", 0, 0.3645, 0.0509]], "relaxed_in": "r²SCAN", "starting_structure": "a measured one from the Crystallography Open Database"}, "values": {"replaces": "In", "heat_of_solution_from_its_element_eV": 0.57, "chemical_potential_of_the_replaced_atom_for_that_heat_from_its_element_eV": -0.26, "heat_of_solution_at_saturation_eV": 0.74, "change_of_volume_Å3_per_solute_atom": -9.3}, "ground_state": {"method": "r²SCAN", "program": "dft", "energy_above_hull_meV_per_atom": 0, "magnetic_order": "none"}, "notes_on_the_results": {"notes": ["Its heat of solution on In is 0.57 eV, counted from Si (space group Fd-3m). That is for the growth of the host that favours the solute most, with a chemical potential, counted from the element at 0 K, of −0.26 eV for In, in equilibrium with solid CaAuIn from the Materials Project. The heat would be 0.87 eV on Au and 1.70 eV on Ca, in the growth that favours each. So those differences needn't be site preferences. The Si prefers the site of In to that of Au by 0.61 eV where the host is grown poorest in In, and the site of In to that of Au by 0.12 eV where it is poorest in Au or Ca. At saturation the heat on In is 0.74 eV, with chemical potentials, counted from the elements at 0 K, of −0.13 eV for Si and −0.22 eV for In, in equilibrium with solid Ca₂Au₃In₅ from Alexandria and solid Ca₂AuSi₃ (structure by analogy). That heat depends on how stable solid Ca₂Au₃In₅ and solid Ca₂AuSi₃ really are, for which only a predicted structure was used. The higher the heat at saturation, the less dissolves.", "With the Si on In, relaxing moves the nearest atoms: 3 Au by 0.20 Å inwards; 2 In by 0.04 Å inwards on average; 2 Ca by 0.16 Å inwards. The Si ends 0.08 Å off the site, and as nearest neighbours has 3 Au at 2.63 Å, 2 In at 2.95 to 3.04 Å and 2 Ca at 3.20 Å. By the cell's stress and the host's bulk modulus, each atom of Si would shrink the crystal by 9.3 Å³, or 39% of a mean atom's volume. For the fixed cell's strain, 0.01 eV has been taken off its energy there. This state has no moments, and no run started with one on the solute.", "On Au the Si would change the volume by +0.9 Å³, and has 6 In at 2.89 Å and 3 Ca at 3.07 to 3.29 Å. On Ca it would change the volume by −3.8 Å³, and has 3 Au at 2.51 to 3.75 Å, 10 In at 3.27 to 3.90 Å and 2 Ca at 3.86 Å.", "No site between the atoms was calculated. Each cell was relaxed again after the Si had been pushed 0.3 Å off its place, so that no symmetry could hold it. That gained no more than 0.02 eV. A lower form may still have been missed. Zero-point motion and the entropy of vibrations are left out."]}, "run_times": {"this_property": ["Choice of a supercell: 2 s on 16 vCPUs (AMD EPYC).", "r²SCAN single point, 6 runs: from 33 s (8 atoms, 864 k-points) to 2.6 min (48 atoms, 144 k-points) on 16 vCPUs (AMD EPYC), summing to 8.2 min.", "r²SCAN relaxation in a fixed cell, 9 runs (48 atoms, 16 k-points): from 32 s (4 steps) to 86 s (7 steps) on 16 vCPUs (AMD EPYC), summing to 7.7 min.", "Together these used 4.2 vCPU-hours.", "Its runs, timed or not, include those on the perfect crystal, but not any shared ones behind its elements' energies and its competing phases."]}}